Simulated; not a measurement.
{"formula": "HgRuBr2F4", "space_group": "C2/m", "property": "effective masses", "method": {"name": "r²SCAN+rVV10 without spin–orbit coupling or phonons, as the bare bands' conductivity masses, averaged over each edge's carriers at 300 K", "program": "The DFT code and BoltzTraP2 26.3.1"}, "notes": ["A carrier's mass is the harmonic mean over directions.", "The distance to the next band is the least at one k-point, among the states within 0.1 eV of the edge.", "Spin–orbit coupling on its heavy atoms can change the masses markedly.", "The moments are held in their order, which a real crystal may have lost at 300 K. Another order, even of nearly the same energy, can halve or double a heavy mass.", "Values are capped at 50 mₑ. A heavier mass is only rough, and the interpolation's noise can make it far too light.", "The remaining notes are on the crystal's structure and ground state.", "Without a U, the gap in r²SCAN+rVV10 of a compound with moments on an open d shell can be several times too narrow.", "The magnetic orders were compared without spin–orbit coupling, which is strong on Ru, and can change which is lowest.", "r²SCAN+rVV10 can choose the wrong magnetic order, or give one to a crystal that really has none."], "caution": "Some of these results are doubtful; see the notes after them.", "structure": {"cell": {"a": 8.998, "b": 7.194, "c": 4.931, "beta": 117.8}, "sites": [["Hg", "2a", 0, 0, 0], ["Ru", "2d", 0, 0.5, 0.5], ["Br", "4i", 0.2342, 0, 0.5354], ["F", "8j", 0.083, 0.3087, 0.8036]], "relaxed_in": "r²SCAN+rVV10", "starting_structure": "a calculated one, made by putting other elements into a structure from the Materials Project or the Crystallography Open Database and relaxing it with the learned potential PET-OMat"}, "values": {"electron_mass_mₑ": 29, "electron_masses_by_direction_mₑ": {"along b": 12, "at 2° from a": "over 50", "at 2° from the normal to the ab plane": "over 50"}, "electron_density_of_states_mass_mₑ": 20, "effective_density_of_conduction_states_at_300_K_per_cm3": 2.3e+21, "distance_to_the_next_conduction_band_of_its_spin_eV": 0.29, "hole_mass_mₑ": 10, "hole_masses_by_direction_mₑ": {"at 8° from a": 7.1, "along b": 7.4, "at 8° from the normal to the ab plane": "over 50"}, "hole_density_of_states_mass_mₑ": 12, "effective_density_of_valence_states_at_300_K_per_cm3": 1e+21, "distance_to_the_next_valence_band_of_its_spin_eV": 0.61}, "ground_state": {"method": "r²SCAN+rVV10", "program": "dft", "energy_above_hull_meV_per_atom": 4, "magnetic_order": "antiferromagnetic"}, "notes_on_the_results": {"notes": ["Electrons: 12.0 mₑ along b, 71 at 2° from a and 160 at 2° from the normal to the ab plane, with a harmonic mean of 29.0. Their density-of-states mass, with all bands and valleys, is 20.3 mₑ. At the edge's own wavevector, the next band of its spin lies 0.59 eV higher. Among the states within 0.1 eV of the edge, that vertical distance falls to about 0.29 eV.", "Holes: 7.11 mₑ at 8° from a, 7.41 along b and 73 at 8° from the normal to the ab plane, with a harmonic mean of 10.4. Their density-of-states mass, with all bands and valleys, is 11.7 mₑ. At the edge's own wavevector, the next band of its spin lies 0.76 eV lower. Among the states within 0.1 eV of the edge, that vertical distance falls to about 0.61 eV.", "The gap of these bands, 0.79 eV, is well under HSE06's, 2.33, so their edges may be other states than the real ones, or have other shapes.", "The magnetic cell is twice as large as the crystal's primitive cell. That folds the bands, so the next band can be the same one, brought from another wavevector.", "The remaining notes are on the crystal's structure and ground state.", "The crystal's relaxation began in space group P-1 with 8 atoms in the primitive cell, and ended within 0.03 Å of the higher symmetry of space group C2/m.", "The crystal's strongest bonds, judged by their lengths, formed layers before its relaxation, and now form a three-dimensional network."], "on_the_method": {"known_error": "We have no test on magnets or on bands as narrow as its electrons' and holes', whose masses depend strongly on the functional, and whose real carriers often hop as small polarons."}}, "run_times": {"this_property": ["r²SCAN+rVV10 single point with band energies, 5 runs (16 atoms, 144 k-points, spin-polarised): from 14 s (bands at 1 k-point) to 55 s (bands at 320 k-points) on 16 vCPUs (AMD EPYC), summing to 3.0 min.", "BoltzTraP2, band interpolation and Boltzmann transport (16 atoms, 6 bands, 351 irreducible k-points): 7 s on 4 vCPUs (AMD EPYC).", "Together these used 48 vCPU-minutes."]}}